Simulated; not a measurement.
{"formula": "MgMnIn2Br6", "space_group": "P-1", "property": "orbital make-up of the electronic states", "method": {"name": "r²SCAN+U+rVV10 (U = 1.7 eV on Mn), with Löwdin's projections of the states", "program": "our DFT code", "known_error": "In our tests on eleven compounds of Cr to Ni, VASP's U, which acts on other orbitals than our DFT code's, gave the d states 1 to 9 points more of the valence edge, in one made the lowest empty state another band's, and moved the d states' centre up by up to 0.4 eV and the anion's p down by up to 0.6 in the five where those were compared, while another choice of orbitals often changes a share by 10 to 60% of itself."}, "notes": ["Our DFT code projects the states on free atoms' orbitals, made orthogonal by Löwdin's method, and our own script averages over energy, so counts and shares are approximate.", "A shell's centre is the mean energy of the middle 80% of its filled states, over all its element's atoms, and its marks are the means around their 10% and 90% points. Its count includes its share of the bonds, so a formally empty shell has one too.", "Energies are from the valence-band top, and states are counted down to −12 eV, or −17 for In 5s, In 5p and Br 4p. A shell may have gaps between its marks, so its centre is a mean and needn't be a level. Weight in a distant band can pull a mark far out, and the centre too.", "The U lowers the filled states of the shell that it acts on and raises the empty ones, so these figures depend on its size.", "The shares of the highest filled and the lowest empty state are means over any states that are degenerate with them. Those within 0.3 eV can differ, since a flatter band nearby can outweigh that state.", "The rest of the states lies in shells that aren't named, such as most elements' outer s, or in no orbital, as between the atoms. Most metals' empty p shells aren't projected on, so their neighbours' counts and shares take in part of that weight.", "These states are calculated without spin–orbit coupling, which would split Br 4p and In 5p.", "The remaining notes are on the crystal's structure and ground state.", "In our tests on five chlorides and bromides, the gap in r²SCAN with a U was up to 1.5 eV too narrow.", "r²SCAN+U+rVV10 can choose the wrong magnetic order, or give one to a crystal that really has none."], "values": {"filled_shells": {"Mn 3d": {"electrons_per_atom": 5.2, "centre_eV": -3.67, "lower_mark_eV": -4.6, "upper_mark_eV": -1.5}, "In 5s": {"electrons_per_atom": 2.0, "centre_eV": -2.03, "lower_mark_eV": -4.3, "upper_mark_eV": -0.1}, "In 5p": {"electrons_per_atom": 0.8, "centre_eV": null, "lower_mark_eV": null, "upper_mark_eV": -1.4}, "Br 4p": {"electrons_per_atom": 5.6, "centre_eV": -2.26, "lower_mark_eV": -4.2, "upper_mark_eV": -0.8}}, "shares_within_0.3_eV_of_the_valence_band_top_percent": {"Br 4p": 53, "In 5s": 44, "Mn 3d": 1, "In 5p": 1, "the rest": 1}, "shares_within_0.3_eV_of_the_conduction_band_bottom_percent": {"In 5p": 76, "Mn 3d": 5, "Br 4p": 3, "the rest": 17}, "shares_of_the_highest_filled_state_percent": {"Br 4p": 55, "In 5s": 43, "Mn 3d": 1, "In 5p": 1, "the rest": 1}, "shares_of_the_lowest_empty_state_percent": {"In 5p": 81, "Mn 3d": 2, "Br 4p": 1, "the rest": 16}}, "structure": {"cell": {"a": 7.294, "b": 7.296, "c": 7.446, "alpha": 118.71, "beta": 119.43, "gamma": 90.41}, "sites": [["Mg", "1a", 0, 0, 0], ["Mn", "1e", 0.5, 0.5, 0], ["In", "2i", 0.2373, 0.7645, 0.5017], ["Br", "2i", 0.2257, 0.2255, 0.4982], ["Br", "2i", 0.2113, 0.3226, 0.0354], ["Br", "2i", 0.3057, 0.8073, 1.0005]], "relaxed_in": "r²SCAN+U+rVV10 (U = 1.7 eV on Mn)", "starting_structure": "a calculated one from the Alexandria database"}, "ground_state": {"method": "r²SCAN+U+rVV10", "program": "our DFT code", "energy_above_hull_meV_per_atom": 49, "magnetic_order": "antiferromagnetic"}, "notes_on_the_results": {"notes": ["Part of In 5p lies far down, among the s bands, which pull its lower mark down to −14.6 eV, and can pull its centre too, which comes out at −4.41 eV, so neither is given as a value."]}, "run_times": {"this_property": ["Our DFT code, r²SCAN+U+rVV10 single point with density of states (20 atoms, 48 k-points, 384-point k-mesh for the density of states, spin-polarised): 12 min on 16 vCPUs (Intel Xeon)."]}}